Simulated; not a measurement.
{"formula": "ZnRuO4", "space_group": "P2/c", "property": "barrier to an ion's migration", "of": {"ion": "Zn", "charge": 2, "mechanism": "interstitial", "path": "the easiest"}, "method": {"name": "r²SCAN in a supercell, on paths from nudged elastic bands in the learned potential PET-OMat", "program": "The DFT code, with UPET 0.3.1 and ASE 3.30 for the paths", "known_error": "For insulators' own interstitials we have compared only four barriers with measurements, and plain r²SCAN was 0.2 to 0.4 eV too low for F in three fluorites, and 0.06 for Ag in AgBr; none of those tests was on a magnet."}, "notes": ["The barrier is the least energy, above the lowest form of one isolated interstitial, at which the hops that were found join into an endless path. The energy to make the interstitial, its binding to other defects, and zero-point motion are left out.", "The potential's own figures, the hops' lengths and the size corrections come from structures that the learned potential PET-OMat relaxed and DFT didn't. The potential was trained on PBE, and has no notion of charge.", "Each energy has its own size correction, for the strain between the defect and its periodic copies, which the potential finds in a cell of 288 atoms. By a sum over point charges, the charge's interaction with its copies makes the barrier too high by about 0.7 eV divided by the static permittivity, which wasn't calculated.", "The search follows a limited number of forms and hops, and can miss a lower path.", "Fixed settings of the search for hops, unless a run says otherwise: BFGS relaxes the defect's forms to 0.015 eV/Å or for 150 steps, whichever comes first. Each hop is first relaxed halfway along, in up to 5 of the roomiest ways past the atoms in between. Only hops that may bear on a barrier, and a few more, get a band, by one of those ways. Another way gets one only if its middle lies below that band's top, so a lower way can be missed. A band starts with 5 to 9 images between its ends, and has springs of 1 eV/Å² and the improved tangent. FIRE moves it to 0.3 eV/Å or for 25 steps, and then, with its top image climbing and looser limits for the others, to 0.04 eV/Å or for 80 steps. A band that passes a resting place is split there. A top image that hasn't settled is then moved on its own, by BFGS. A hop is given up if its ends relax to other places, if over 0.12 eV/Å is left on its top image, or if an atom jumps over 2.2 Å between images. In a larger cell BFGS relaxes each form and saddle to 0.01 eV/Å or for 110 steps, with a saddle kept from moving along its unstable mode, or along its band if none is found. It counts as lost there if its fastest atom's distance to one of its 4 nearest neighbours changes by over 0.3 Å. Any band still running 120 minutes into the search is stopped, and so is any relaxation at 180 minutes.", "Fixed settings of the denser bands in PET-OMat: up to 12 hops that still have no saddle, and may decide the easiest path or the barrier that was asked for, get such bands from two starts, and keep the lower. Those have 7 to 35 images between their ends, whatever number the run has set, and springs of 5 eV/Å². FIRE moves them whole for up to 250 steps, and only then do their top images climb, by BFGS. They are given up 220 minutes into the search, and in this potential the search's other two limits on time are 180 minutes longer than usual.", "Fixed settings of DFT's correction of a hop: it takes up to 10 quasi-Newton steps, which start from the potential's force constants and move no atom over 0.2 Å. They end once the next is predicted to change the energy by under 0.02 eV, or 0.06 after the last that is allowed, and that change is added. A saddle whose first forces reach 0.15 eV/Å (rms) is also tested by a step off it, if any step is left.", "The remaining notes are on the crystal's structure and ground state.", "r²SCAN can choose the wrong magnetic order, or give one to a crystal that really has none."], "caution": "Some of these results are doubtful; see the notes after them.", "values": {"barrier_eV": 0.55, "path_crosses_the_crystal": "along a", "hops_calculated_in_DFT": [{"between": "form A and form A", "atoms_move_by_Å": [2.32, 2.31], "saddle_above_the_lowest_form_eV": 0.55}], "neighbours_of_the_ion_that_moves_farthest": {"at_the_limiting_saddle": "3 O at 1.87 to 1.92 Å", "nearest_other_atom_there": "O at 2.22 Å", "nearest_O_there_had_they_not_moved": "1.73 to 1.79 Å"}, "size_correction_in_the_barrier_eV": -0.02, "by_the_learned_potential_alone": {"barrier_eV": 0.58, "energies_along_the_limiting_hop_without_size_correction_eV": [0.0, 0.25, 0.52, 0.6, 0.51, 0.24, 0.0], "limiting_hop_bows_by_Å": 0.0}}, "structure": {"cell": {"a": 4.575, "b": 5.546, "c": 5.027, "beta": 92.31}, "sites": [["Zn", "2e", 0, 0.1709, 0.25], ["Ru", "2f", 0.5, 0.6625, 0.25], ["O", "4g", 0.2374, 0.1314, 0.6033], ["O", "4g", 0.2838, 0.3869, 0.0706]], "relaxed_in": "r²SCAN", "starting_structure": "a calculated one from the Open Quantum Materials Database"}, "ground_state": {"method": "r²SCAN", "program": "dft", "energy_above_hull_meV_per_atom": 45, "magnetic_order": "antiferromagnetic"}, "notes_on_the_results": {"notes": ["The supercell has 96 atoms and repeats every 10.7 Å, with the crystal's lattice held. The interstitial is made by adding Zn²⁺, against a uniform background charge, so no polaron goes with it. The crystal's gap is too narrow to tell whether the interstitial keeps that charge, or passes some of it to the bands.", "As the potential relaxes it, without DFT, the interstitial can rest in several forms. Form A is at (0.50, 0.11, 0.25), with 6 O at 1.99 to 2.10 Å, 4 Ru at 2.70 to 3.10 Å and 2 Zn at 2.57 Å. Form B, which is 0.55 eV higher, is at (0.00, 0.60, 0.25), with 6 O at 2.05 Å, 2 Ru at 2.55 Å and 3 Zn at 2.63 to 2.90 Å.", "The supercell's net moment is 0.3 μB with the interstitial at rest, and 0.1 at the saddle. Each was started from one pattern of spins, and other states of the spins or orbitals, which weren't searched, could shift the barrier.", "On the potential's interstitial and saddle, r²SCAN found forces of 0.26 eV/Å (rms). Relaxing them in r²SCAN moved atoms by up to 0.10 Å. That took 1 step for the interstitial and 4 steps for the saddle.", "Of 21 candidate hops, the potential has a finished band for 14. The search dropped 3 of the 21 beforehand, for lying over about 5 eV halfway or for sliding to another resting place. With no correction for the cell's size, it has the limiting hop's top at 0.60 eV. The lowest hops that this calculation left to the potential are one from form A to form A, of 2.79 Å in the bc plane, with its top at 1.21 eV; one from form B to form B, of 2.75 Å in the bc plane, at 1.36 eV; one from form A to form B, in which 2 atoms move together, by 3.80 and 2.39 Å, at 1.37 eV. Those with no finished band include one from form B to form B, in which 2 atoms move, by 3.16 and 2.81 Å, whose roughly relaxed middle lies at 1.74 eV.", "By the potential alone, on structures that it relaxed and with its size corrections, joining hops into one network in the ac plane takes 0.58 eV more than its own easiest path.", "Joining hops into one network in all three directions takes 1.23 eV, by a calculation that rests partly on structures which only the potential relaxed.", "To the potential this lattice is squeezed, with a mean pressure of 4.8 GPa, which can shift its own values. PET-OMat takes no spins as input, and learned mostly from parallel ones.", "In the supercell the potential has 0.60 eV for the saddle that limits its own easiest path, and on the same structures, with no atom moved, a second potential, MACE-MPA-0, has 0.63 eV.", "The remaining notes are on the crystal's structure and ground state.", "In its magnetic order, a distortion strains the crystal by up to 0.2% and shifts atoms by up to 0.01 Å, which is averaged out in the structure that is given.", "Without a U, the gap in r²SCAN of a compound with moments on an open d shell can be several times too narrow.", "The ground state leaves out spin–orbit coupling, which is strong on Ru, and can change or remove the moments, and with them the order and any gap."]}, "run_times": {"this_property": ["The learned potential PET-OMat, relaxations and nudged elastic bands for an interstitial's hops, then single points of the smaller cell in MACE-MPA-0 (97 atoms, at least 14 paths, minima and saddles relaxed again with 289 atoms): 82 min on 16 vCPUs (AMD EPYC).", "The learned potential PET-OMat, finite-difference Hessian to precondition DFT's steps, 2 runs (97 atoms): 62 to 92 s each on 4 vCPUs.", "r²SCAN single point, 7 runs (97 atoms, 4 k-points, spin-polarised, charged cell): 30 to 39 s each on 16 vCPUs (AMD EPYC), summing to 3.8 min.", "Together these used 23 vCPU-hours."]}}